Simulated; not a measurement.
{"material": "HfO2 with Zr on 75% of the cation sites, with the dopants filling adjacent cation planes in turn, normal to the polar phase's b axis, stress-free", "wanted": "its permittivity, stiffness and piezoelectric constants", "series": ["HfO2 with n Zr on cation sites, in a cell of 32 formula units, with the dopants filling adjacent cation planes in turn, normal to the polar phase's b axis, stress-free: the number n changes", "HfO2 with 24 Zr on cation sites, in a cell of 32 formula units, stress-free: the dopants' arrangement changes"], "method": "Plane-wave PAW DFT in our DFT code, at 0 K, in a neutral periodic cell of 32 formula units, Zr24Hf8O64, with a smooth cutoff centred at 570 eV (510 in HSE06). Structures were searched with the learned potential PET-MAD, and relaxed on the forces of r²SCAN+rVV10. The search for the tetragonal phase leans against forms in which Hf and Zr lose their eighth bond, so such a form can lie lower. The cell's edges are relaxed and its angles held, but for the monoclinic one. Values in r²SCAN, PBEsol, LDA and HSE06 are each relaxed again in that functional, on its own lattice. Gaps are between the last filled and the first empty level on four k-points that include Γ, after a search for lower electronic states. Optical permittivities and Born charges are by perturbation theory, on k-points that our DFT code refines. The ions' harmonic response, the stiffness and the Berry phases are by finite differences on the k-point (¼, ¼, ¼), and in HSE06 on those four points.", "definitions": "Permittivities are relative and at fixed strain, stiffnesses are at fixed field, and piezoelectric constants are the proper ones. All are those of one domain, with no part from moving walls, hopping defects or a change of phase. Axes 1, 2 and 3 are x, y and z, which lie along or near each cell's a, b and c. In the polar phase a is the long axis, and c points along the polarisation as counted from the fluorite structure. The tetragonal phase has a cell like the fluorite's, and its fourfold axis is that of its largest shift, which is usually a. d33f is along c, with the plane across it clamped. A mean is a third of the trace. The effective polar frequency is that at which one vibration with all the Born charges' strength would give the ions' part of the permittivity. The shifts are means along axis 3, for a field or a strain along it, and linearity is tested only there. Coordinations are Hoppe's effective ones.", "known_errors": ["Mean errors of r²SCAN+rVV10 against measurements at room temperature, with marks that were set beforehand: monoclinic and polar fluorites' static permittivity, 17% on 4 values (mark 25%); bulk yttria-stabilised zirconia's static permittivity, 21% on 4 values (mark 20%) and 44% on 1 change with doping, which misses; doped tetragonal and cubic films' static permittivity, 41% on 6 values (mark 25%), which misses; yttria-stabilised zirconia's optical permittivity, 9% on 1 value (mark 10%).", "For HfO2 and its alloys alone, the sizes were off by these amounts: static permittivity −31 to +145% (8 values).", "For ZrO2 and its alloys alone, the sizes were off by these amounts: static permittivity −11 to +27% (6 values); optical permittivity +9% (1 value).", "Laboratories differ by up to about half on these permittivities. Stiffnesses, piezoelectric constants, strained films and uncompensated vacancies weren't checked against measurements.", "Against denser k-meshes, in one or two doped cells, the semilocal permittivities, stiffnesses and e33 moved by 0.2% at most, and the shears' e by under 2%, but the one k-point splits tetragonal HfO2's two equal principal values by up to 6%.", "In 16 polar cells VASP, along our DFT code's patterns of shifts, differed on average by 2.9% in the ions' part of ε33, 3.7% in e33 and 0.6% in C33.", "In 3 doped hafnias, the standard deviation between two or three quasi-random arrangements was 0 to 2% in the monoclinic phase's mean static permittivity, 1 to 5% in the polar one's, 18 to 39% in the tetragonal one's and 7 to 43% in e33.", "In 5 doped zirconias, the standard deviation between two or three quasi-random arrangements was 0 to 1% in the monoclinic phase's mean static permittivity, 1 to 10% in the polar one's, 2 to 7% in the tetragonal one's and 3 to 32% in e33."], "phases": {"polar orthorhombic (Pca2₁)": {"mean_static_permittivity": {"r²SCAN+rVV10": 23.9, "r²SCAN": 24.7, "PBEsol": 25.3, "LDA": 23.6, "HSE06": 23.7}, "static_permittivity_11_22_33": {"r²SCAN+rVV10": [20.7, 25.8, 25.3], "r²SCAN": [21.2, 26.9, 26.1], "PBEsol": [22.0, 27.8, 26.0], "LDA": [20.7, 25.9, 24.3], "HSE06": [20.3, 25.6, 25.1]}, "mean_optical_permittivity": {"r²SCAN+rVV10": 4.98, "r²SCAN": 4.96, "PBEsol": 5.43, "LDA": 5.42, "HSE06": 4.62}, "e33_C_per_m2": {"r²SCAN+rVV10": -1.6, "r²SCAN": -1.44, "PBEsol": -1.51, "LDA": -1.71, "HSE06": -1.38}, "e31_C_per_m2": {"r²SCAN+rVV10": -1.64, "r²SCAN": -1.91, "PBEsol": -1.56, "LDA": -1.23, "HSE06": -1.97}, "e32_C_per_m2": {"r²SCAN+rVV10": -1.78, "r²SCAN": -1.78, "PBEsol": -1.69, "LDA": -1.62, "HSE06": -1.69}, "e15_C_per_m2": {"r²SCAN+rVV10": -0.25, "r²SCAN": -0.3, "PBEsol": -0.25, "LDA": -0.18, "HSE06": -0.32}, "e24_C_per_m2": {"r²SCAN+rVV10": 0.7, "r²SCAN": 0.71, "PBEsol": 0.75, "LDA": 0.76, "HSE06": 0.61}, "d33_pm_per_V": {"r²SCAN+rVV10": -2.6, "r²SCAN": -1.9, "PBEsol": -2.4, "LDA": -3.3, "HSE06": -1.7}, "d31_pm_per_V": {"r²SCAN+rVV10": -2.4, "r²SCAN": -3.7, "PBEsol": -2.3, "LDA": -0.9, "HSE06": -4.1}, "d32_pm_per_V": {"r²SCAN+rVV10": -2.7, "r²SCAN": -2.6, "PBEsol": -2.7, "LDA": -2.6, "HSE06": -2.2}, "d15_pm_per_V": {"r²SCAN+rVV10": -2.7, "r²SCAN": -3.4, "PBEsol": -2.9, "LDA": -1.9, "HSE06": -3.7}, "d24_pm_per_V": {"r²SCAN+rVV10": 7.8, "r²SCAN": 8.0, "PBEsol": 9.0, "LDA": 8.5, "HSE06": 6.7}, "d33f_pm_per_V": {"r²SCAN+rVV10": -4.2, "r²SCAN": -3.73, "PBEsol": -4.08, "LDA": -4.5, "HSE06": -3.45}, "C11_C22_C33_GPa": {"r²SCAN+rVV10": [388, 397, 383], "r²SCAN": [365, 396, 388], "PBEsol": [375, 382, 370], "LDA": [412, 401, 380], "HSE06": [363, 410, 402]}, "C23_C13_C12_GPa": {"r²SCAN+rVV10": [128, 114, 151], "r²SCAN": [128, 106, 140], "PBEsol": [127, 114, 149], "LDA": [135, 131, 169], "HSE06": [132, 103, 139]}, "C44_C55_C66_GPa": {"r²SCAN+rVV10": [90, 93, 131], "r²SCAN": [89, 87, 126], "PBEsol": [84, 87, 125], "LDA": [89, 96, 135], "HSE06": [92, 86, 126]}, "Hill_bulk_and_shear_moduli_GPa": {"r²SCAN+rVV10": [217, 113], "r²SCAN": [210, 110], "PBEsol": [212, 106], "LDA": [229, 113], "HSE06": [213, 112]}, "gap_eV": {"r²SCAN+rVV10": 4.51, "r²SCAN": 4.5, "PBEsol": 3.97, "LDA": 3.99, "HSE06": 5.66}, "lattice_constants_A": {"r²SCAN+rVV10": [5.26, 5.051, 5.073], "r²SCAN": [5.276, 5.062, 5.087], "PBEsol": [5.249, 5.043, 5.063], "LDA": [5.205, 5.007, 5.022], "HSE06": [5.262, 5.052, 5.077]}, "what_explains_them_in_r²SCAN+rVV10": {"volume_per_cation_site_A3": 33.69, "density_g_per_cm3": 7.148, "by_element": {"Zr": {"coordination": 6.8, "bond_A": 2.146, "bader_charge_e": 2.69, "mean_born_charge_e": 5.35, "shift_against_O_pm_per_MV_per_cm": 0.84, "shift_against_O_pm_per_percent_of_strain": -1.18}, "Hf": {"coordination": 6.8, "bond_A": 2.134, "bader_charge_e": 2.73, "mean_born_charge_e": 5.29, "shift_against_O_pm_per_MV_per_cm": 0.75, "shift_against_O_pm_per_percent_of_strain": -1.11}, "O": {"coordination": 3.4, "bond_A": 2.142, "bader_charge_e": -1.35, "mean_born_charge_e": -2.67}}, "largest_shear_stress_that_the_held_shape_leaves_GPa": 0.2, "anions'_mean_polar_shift_A": 0.289, "effective_polar_frequency_per_cm": 308, "ions'_part_of_the_permittivity_33": {"linear": 20.4, "between fields of ±1 MV/cm": 20.4}, "with_the_ions_clamped": {"e33_C_per_m2": 0.65, "C33_GPa": 430}, "ions'_part_of_e33_C_per_m2": {"linear": -2.25, "between strains of ±0.5%": -2.26}}}, "tetragonal (P4₂/nmc)": {"mean_static_permittivity": {"r²SCAN+rVV10": 54.1, "r²SCAN": 65.8, "PBEsol": 57.0, "LDA": 43.1, "HSE06": 57.1}, "static_permittivity's_principal_values": {"r²SCAN+rVV10": [18.0, 70.6, 73.6], "r²SCAN": [17.8, 87.4, 92.0], "PBEsol": [19.2, 74.4, 77.4], "LDA": [19.8, 53.9, 55.8], "HSE06": [18.1, 75.8, 77.4]}, "mean_optical_permittivity": {"r²SCAN+rVV10": 5.02, "r²SCAN": 4.99, "PBEsol": 5.49, "LDA": 5.5, "HSE06": 4.67}, "Hill_bulk_and_shear_moduli_GPa": {"r²SCAN+rVV10": [199, 77]}, "gap_eV": {"r²SCAN+rVV10": 4.7, "r²SCAN": 4.71, "PBEsol": 4.12, "LDA": 4.05, "HSE06": 5.85}, "lattice_constants_A": {"r²SCAN+rVV10": [5.195, 5.073, 5.073], "r²SCAN": [5.22, 5.084, 5.084], "PBEsol": [5.176, 5.063, 5.063], "LDA": [5.109, 5.024, 5.025], "HSE06": [5.197, 5.07, 5.07]}, "share_of_Hf_and_Zr_with_eight_bonds_of_those_that_vacancies_allow": {"r²SCAN+rVV10": 1.0, "r²SCAN": 1.0, "PBEsol": 1.0, "LDA": 1.0, "HSE06": 1.0}, "what_explains_them_in_r²SCAN+rVV10": {"volume_per_cation_site_A3": 33.42, "density_g_per_cm3": 7.206, "by_element": {"Zr": {"coordination": 6.7, "bond_A": 2.157, "bader_charge_e": 2.7, "mean_born_charge_e": 5.42, "shift_against_O_pm_per_MV_per_cm": 2.58}, "Hf": {"coordination": 6.5, "bond_A": 2.137, "bader_charge_e": 2.74, "mean_born_charge_e": 5.36, "shift_against_O_pm_per_MV_per_cm": 2.63}, "O": {"coordination": 3.3, "bond_A": 2.152, "bader_charge_e": -1.35, "mean_born_charge_e": -2.7}}, "anions'_mean_tetragonal_shift_along_a_b_c_A": [0.26, 0.0, 0.01], "effective_polar_frequency_per_cm": 193, "ions'_part_of_the_permittivity_33": {"linear": 65.6, "between fields of ±1 MV/cm": 65.3}}}, "monoclinic (P2₁/c)": {"mean_static_permittivity": {"r²SCAN+rVV10": 19.1, "r²SCAN": 19.5, "PBEsol": 20.0, "LDA": 19.0, "HSE06": 18.6}, "static_permittivity's_principal_values": {"r²SCAN+rVV10": [15.6, 20.0, 21.8], "r²SCAN": [16.0, 20.3, 22.1], "PBEsol": [16.4, 20.8, 22.9], "LDA": [15.5, 19.7, 21.7], "HSE06": [15.7, 19.2, 21.0]}, "mean_optical_permittivity": {"r²SCAN+rVV10": 4.82, "r²SCAN": 4.78, "PBEsol": 5.22, "LDA": 5.22, "HSE06": 4.45}, "Hill_bulk_and_shear_moduli_GPa": {"r²SCAN+rVV10": [174, 96]}, "gap_eV": {"r²SCAN+rVV10": 4.23, "r²SCAN": 4.22, "PBEsol": 3.65, "LDA": 3.66, "HSE06": 5.37}, "lattice_constants_A": {"r²SCAN+rVV10": [5.281, 5.118, 5.22], "r²SCAN": [5.321, 5.143, 5.214], "PBEsol": [5.289, 5.12, 5.202], "LDA": [5.233, 5.076, 5.171], "HSE06": [5.318, 5.144, 5.191]}, "what_explains_them_in_r²SCAN+rVV10": {"angles_deg": [90.0, 90.0, 99.2], "volume_per_cation_site_A3": 34.83, "density_g_per_cm3": 6.916, "by_element": {"Zr": {"coordination": 6.7, "bond_A": 2.141, "bader_charge_e": 2.68, "mean_born_charge_e": 5.27, "shift_against_O_pm_per_MV_per_cm": 0.55}, "Hf": {"coordination": 6.7, "bond_A": 2.13, "bader_charge_e": 2.72, "mean_born_charge_e": 5.23, "shift_against_O_pm_per_MV_per_cm": 0.52}, "O": {"coordination": 3.4, "bond_A": 2.139, "bader_charge_e": -1.35, "mean_born_charge_e": -2.63}}, "effective_polar_frequency_per_cm": 349, "ions'_part_of_the_permittivity_33": {"linear": 15.1, "between fields of ±1 MV/cm": 15.1}}}}, "changes": {"from": "HfO2 with Zr on 75% of the cation sites, stress-free", "the polar phase's mean static permittivity": {"r²SCAN+rVV10": 0.0, "r²SCAN": 0.0, "PBEsol": 0.0, "LDA": 0.0, "HSE06": 0.0, "methods_agree_on_the_sign": "too close to tell"}, "the polar phase's e33, in C/m²": {"r²SCAN+rVV10": -0.01, "r²SCAN": -0.01, "PBEsol": -0.01, "LDA": -0.02, "HSE06": 0.0, "methods_agree_on_the_sign": "too close to tell"}, "the polar phase's d33 with its plane clamped, in pm/V": {"r²SCAN+rVV10": -0.05, "r²SCAN": -0.05, "PBEsol": -0.03, "LDA": -0.05, "HSE06": -0.02, "methods_agree_on_the_sign": "too close to tell"}, "the tetragonal phase's mean static permittivity": {"r²SCAN+rVV10": 0.7, "r²SCAN": 0.7, "PBEsol": 0.5, "LDA": 0.3, "HSE06": 0.3, "methods_agree_on_the_sign": "too close to tell"}, "the monoclinic phase's mean static permittivity": {"r²SCAN+rVV10": 0.0, "r²SCAN": 0.0, "PBEsol": 0.0, "LDA": 0.0, "HSE06": 0.0, "methods_agree_on_the_sign": "too close to tell"}}, "r²SCAN+rVV10_structure_of_the_polar_phase": {"cell_A": [[10.52, 0.0, 0.0], [0.0, 10.101, 0.0], [0.0, 0.0, 10.145]], "fractional_positions": {"Zr": "0.9846 0.9924 0.9996; 0.9846 0.9924 0.4996; 0.0153 0.7585 0.7498; 0.0153 0.7585 0.2498; 0.9844 0.4904 0.0008; 0.9844 0.4904 0.5008; 0.7654 0.9924 0.7496; 0.7654 0.9924 0.2496; 0.7346 0.7584 0.9999; 0.7346 0.7584 0.4999; 0.7657 0.4905 0.7508; 0.7657 0.4905 0.2508; 0.4846 0.9924 0.9996; 0.4846 0.9924 0.4996; 0.5153 0.7585 0.7498; 0.5153 0.7585 0.2498; 0.4844 0.4904 0.0008; 0.4844 0.4904 0.5008; 0.2654 0.9924 0.7496; 0.2654 0.9924 0.2496; 0.2346 0.7584 0.9999; 0.2346 0.7584 0.4998; 0.2657 0.4905 0.7508; 0.2657 0.4905 0.2508", "Hf": "0.0161 0.2587 0.7500; 0.0161 0.2587 0.2500; 0.7339 0.2587 0.0000; 0.7339 0.2587 0.5000; 0.5161 0.2587 0.7500; 0.5161 0.2587 0.2500; 0.2339 0.2587 0.0000; 0.2339 0.2587 0.5000", "O": "0.8661 0.8558 0.8736; 0.8839 0.8559 0.6236; 0.8661 0.8558 0.3736; 0.8839 0.8559 0.1236; 0.9344 0.5882 0.8185; 0.8157 0.5883 0.5684; 0.9344 0.5882 0.3185; 0.8157 0.5883 0.0684; 0.8666 0.3534 0.8750; 0.8834 0.3534 0.6250; 0.8666 0.3534 0.3750; 0.8834 0.3534 0.1250; 0.9343 0.0902 0.8173; 0.8158 0.0903 0.5673; 0.9343 0.0902 0.3173; 0.8158 0.0903 0.0673; 0.6162 0.8940 0.8742; 0.6338 0.8940 0.6242; 0.6162 0.8940 0.3742; 0.6338 0.8940 0.1242; 0.6841 0.6598 0.8182; 0.5659 0.6599 0.5683; 0.6841 0.6598 0.3182; 0.5659 0.6599 0.0683; 0.6164 0.3929 0.8753; 0.6337 0.3929 0.6253; 0.6164 0.3929 0.3753; 0.6337 0.3929 0.1253; 0.6830 0.1605 0.8206; 0.5669 0.1605 0.5707; 0.6830 0.1605 0.3206; 0.5669 0.1605 0.0707; 0.3661 0.8558 0.8736; 0.3839 0.8559 0.6236; 0.3661 0.8558 0.3736; 0.3839 0.8559 0.1236; 0.4344 0.5882 0.8185; 0.3157 0.5883 0.5684; 0.4344 0.5882 0.3185; 0.3157 0.5883 0.0684; 0.3666 0.3534 0.8750; 0.3834 0.3534 0.6250; 0.3666 0.3534 0.3750; 0.3834 0.3534 0.1250; 0.4343 0.0902 0.8173; 0.3158 0.0902 0.5673; 0.4343 0.0902 0.3173; 0.3158 0.0903 0.0673; 0.1162 0.8940 0.8742; 0.1338 0.8940 0.6242; 0.1162 0.8940 0.3742; 0.1338 0.8940 0.1242; 0.1841 0.6598 0.8182; 0.0659 0.6599 0.5683; 0.1841 0.6598 0.3182; 0.0659 0.6599 0.0683; 0.1164 0.3929 0.8753; 0.1337 0.3929 0.6253; 0.1164 0.3929 0.3753; 0.1337 0.3929 0.1253; 0.1830 0.1605 0.8206; 0.0669 0.1605 0.5707; 0.1830 0.1605 0.3206; 0.0669 0.1605 0.0707"}}, "run_times": ["one phase's search with PET-MAD, and its r²SCAN+rVV10 relaxations in our DFT code, 6 runs (96 atoms): 121 to 376 s each on 8 vCPUs (Intel Xeon).", "r²SCAN+rVV10 relaxations and responses to fields and strains, for 3 phases, in our DFT code (96 atoms): 6,477 s on 16 vCPUs (AMD EPYC 9755).", "the phases relaxed again in r²SCAN, in our DFT code, with steps from PET-MAD (96 atoms): 480 s on 8 vCPUs (Intel Xeon).", "r²SCAN relaxations and responses to fields and strains, for 3 phases, in our DFT code (96 atoms): 3,887 s on 16 vCPUs (AMD EPYC 9R45).", "the phases relaxed again in PBEsol, in our DFT code, with steps from PET-MAD (96 atoms): 295 s on 8 vCPUs (Intel Xeon).", "PBEsol relaxations and responses to fields and strains, for 3 phases, in our DFT code (96 atoms): 2,959 s on 16 vCPUs (AMD EPYC 9755).", "the phases relaxed again in LDA, in our DFT code, with steps from PET-MAD (96 atoms): 144 s on 8 vCPUs (Intel Xeon).", "LDA relaxations and responses to fields and strains, for 3 phases, in our DFT code (96 atoms): 2,865 s on 16 vCPUs (AMD EPYC 9755).", "HSE06 relaxations and responses to fields and strains, for 3 phases, in our DFT code (96 atoms): 34,876 s on 16 vCPUs (Intel Xeon Platinum 8488C)."]}